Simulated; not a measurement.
{"formula": "BaAl4Se7", "space_group": "Pc", "property": "relaxed structure and ground state", "method": {"name": "r²SCAN0", "program": "dft", "in_general": "The crystal is relaxed with density functional theory in a plane-wave PAW code, using r²SCAN0, a hybrid of r²SCAN with a quarter of exact exchange, with spin. DFT starts from a learned potential's guess (PET-MAD or PET-OMat) where that lies near the starting structure, and from the starting structure too where the guess goes far. A few collinear magnetic orders are tried wherever a moment survives, and the relaxation keeps the starting symmetry unless such an order lowers it. All this is at 0 K, for perfectly ordered crystals, without zero-point energy, spin–orbit coupling, a Hubbard U or long-range dispersion forces. Here r²SCAN relaxes each crystal first and searches its magnetic orders. r²SCAN0 then relaxes it again on a coarser k-mesh, and its energy is corrected to the usual mesh by the change that r²SCAN shows between the two. In HSE06, where we tested it, that leaves an error of about 2 meV per atom in an insulator, and up to 20 in a metal. Where both functionals give a crystal no moments and a gap of over 0.15 eV, and r²SCAN shows that the coarser mesh displaces its structure, that is corrected in the same way.", "caveats": ["Here k is in the reciprocal axes of the conventional cell. r²SCAN0 is meant for wide gaps. In our tests, those that it put under 5 eV were 0.8 eV too wide on average."]}, "values": {"volume_Å3_per_atom": 26.56, "density_g_per_cm3": 4.16, "formation_energy_eV_per_atom": -1.396, "band_gap_eV": 4.4, "least_direct_gap_eV": 4.4, "magnetic_order": "none"}, "structure": {"cell": {"a": 7.667, "b": 6.552, "c": 14.8, "beta": 120.99}, "sites": [["Ba", "2a", 0, 0.1328, 0], ["Al", "2a", 0.074, 0.3553, 0.3178], ["Al", "2a", 0.3315, 0.1262, 0.8228], ["Al", "2a", 0.5559, 0.3478, 0.303], ["Al", "2a", 0.5643, 0.4788, 0.0425], ["Se", "2a", 0.0085, 0.0094, 0.2719], ["Se", "2a", 0.2375, 0.4101, 0.4996], ["Se", "2a", 0.2415, 0.4675, 0.7406], ["Se", "2a", 0.4673, 0.0223, 0.2267], ["Se", "2a", 0.5618, 0.1292, 0.0054], ["Se", "2a", 0.7446, 0.4748, 0.7357], ["Se", "2a", 0.773, 0.363, 0.4869]], "relaxed_in": "r²SCAN0", "starting_structure": "a measured one from the Crystallography Open Database", "before_relaxation": {"space_group": "Pc", "cell": {"a": 7.556, "b": 6.452, "c": 14.574, "beta": 121.23}, "sites": [["Ba", "2a", 0, 0.1407, 0], ["Al", "2a", 0.0733, 0.3463, 0.3164], ["Al", "2a", 0.3305, 0.1349, 0.8208], ["Al", "2a", 0.5577, 0.3379, 0.304], ["Al", "2a", 0.5623, 0.4901, 0.0431], ["Se", "2a", 0.0007, 0.0005, 0.2641], ["Se", "2a", 0.236, 0.3924, 0.5004], ["Se", "2a", 0.2373, 0.4784, 0.7371], ["Se", "2a", 0.472, 0.0114, 0.2268], ["Se", "2a", 0.5533, 0.1367, 0.0043], ["Se", "2a", 0.7458, 0.474, 0.7389], ["Se", "2a", 0.775, 0.353, 0.4914]]}}, "measured": ["Measured at 93 K: a = 7.556 Å, b = 6.452 Å, c = 14.574 Å and β = 121.23° (Mei et al., Dalton Transactions, 2011; COD 7015593). The relaxed volume is 4.9% larger. In the measured cell, the relaxed fractional coordinates put every atom within 0.12 Å of its measured place."], "notes_on_the_results": {"notes": ["Relaxed BaAl₄Se₇: space group Pc, 24 atoms in the primitive cell, 26.56 Å³ per atom, 4.16 g/cm³", "Neighbours: Ba has 11 Se at 3.40 to 4.13 Å [1 more Se at 4.27 Å]. Al1, Al2, Al3 and Al4 have 4 Se at 2.34 to 2.47 Å [AlSe₄ tetrahedron, angles 99 to 126°]. Se1, Se2 and Se4 have 2 Al at 2.34 to 2.36 Å (101 to 104° apart) and 2 Ba (1 at 3.50 to 3.53 and 1 at 4.00 to 4.13 Å). Se3 and Se6 have 3 Al at 2.41 to 2.47 Å and 1 Ba at 4.02 to 4.03 Å. Se5 has 2 Al at 2.35 Å (101° apart) and 1 Ba at 3.40 Å. Se7 has 2 Al at 2.35 and 2.38 Å (103° apart) and 2 Ba at 3.64 and 3.69 Å. The shortest Al–Al distance is 3.62 Å.", "Formation energy: −1.396 eV per atom, from bcc Ba (space group Im-3m), fcc Al (space group Fm-3m) and trigonal Se (space group P3_121).", "Magnetism: no moments.", "r²SCAN had relaxed the crystal to 26.81 Å³ per atom.", "Band gap (r²SCAN0): 4.40 eV, direct, at the zone-boundary point k = (0, 0.5, 0). On this structure r²SCAN's gap is 2.99 eV, and direct. Here k is in the reciprocal axes of the conventional cell. r²SCAN0 is meant for wide gaps. In our tests, those that it put under 5 eV were 0.8 eV too wide on average."]}, "run_times": {"this_calculation": ["The learned potential PET-MAD, first guess at the structure, which DFT may not use (24 atoms): 9 s on 4 vCPUs (AMD EPYC).", "r²SCAN single point, 3 runs (24 atoms): from 17 s (18 k-points, spin-polarised) to 26 s (64 k-points) on 16 vCPUs (AMD EPYC), summing to 63 s.", "r²SCAN single point (24 atoms, 8 k-points): 9 s on 4 vCPUs (AMD EPYC).", "r²SCAN relaxation (24 atoms, 18 k-points, 5 steps): 22 s on 16 vCPUs (AMD EPYC).", "r²SCAN0 relaxation (24 atoms, 8 k-points, 6 steps): 74 s on 16 vCPUs (AMD EPYC).", "r²SCAN single point with band energies, 2 runs (24 atoms, 18 k-points): 15 s (bands at 21 k-points) and 34 s (bands at 66 k-points) on 16 vCPUs (AMD EPYC).", "r²SCAN0 single point with band energies (24 atoms, 18 k-points, bands at 2 k-points): 53 s on 32 vCPUs (AMD EPYC).", "Together these used 85 vCPU-minutes."]}}